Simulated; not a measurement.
{"formula": "Sc2Ni2Cu", "space_group": "C2/c", "property": "Bader charges", "method": {"name": "r²SCAN, with Bader's analysis of the density", "program": "our DFT code", "known_error": "In our tests on over 100 crystals, our DFT code's and VASP's mean charges of an element differed by 0.01 e in the median, and by about 0.3 e at most, in perchlorates, where our DFT code's match a calculation with all the electrons."}, "notes": ["A Bader charge is not an oxidation state: in a salt it's usually smaller, and in an alloy it also counts how the atoms share the space.", "Our own script averages the atoms' charges, and gives any maximum of the density on a bond between two like atoms of a non-metal or metalloid to those atoms.", "Electrons between the atoms, as in an electride, count as an atom's unless the density has a maximum there."], "structure": {"cell": {"a": 8.811, "b": 4.938, "c": 7.267, "beta": 106.29}, "sites": [["Sc", "8f", 0.149, 0.1462, 0.1489], ["Ni", "8f", 0.1336, 0.363, 0.5007], ["Cu", "4e", 0, 0.6785, 0.25]], "relaxed_in": "r²SCAN", "starting_structure": "a calculated one from the Alexandria database"}, "values": {"mean_charges_e": {"Sc": 1.51, "Ni": -1.11, "Cu": -0.8}, "mean_basin_volumes_Å3": {"Sc": 11.3, "Ni": 17.9, "Cu": 17.6}}, "ground_state": {"method": "r²SCAN", "program": "our DFT code", "energy_above_hull_meV_per_atom": 13, "magnetic_order": "none"}, "notes_on_the_results": {"notes": ["The remaining notes are on the crystal's structure and ground state.", "Another structure of this formula, one from Alexandria in space group Immm, lies 13 meV per atom below the crystal."]}, "run_times": {"this_property": ["Our DFT code, r²SCAN single point with Bader charges (10 atoms, 576 k-points): 18 s on 16 vCPUs (AMD EPYC)."]}}